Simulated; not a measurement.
{"formula": "Na2(H2SeO3)(SeO4)·H2O", "space_group": "Cmc2_1", "property": "electric field gradients and quadrupole couplings", "method": {"name": "r²SCAN", "program": "dft", "known_error": "In our tests on 74 crystals, 83 quadrupole couplings of various elements lay typically 10% from the measured ones, and within 25% four times in five, though small ones can be far off."}, "notes": ["The gradients are for atoms at rest. Vzz is the tensor's principal value of largest size. A coupling is the size of eQVzz/h, for the isotope's tabulated quadrupole moment Q (Stone, IAEA, INDC(NDS)-0833, 2021). A site's number counts its element's sites in the structure's order.", "Our tests had no ²H. Where water or a CH₃, NH₃ or NH₄ group turns, a measured coupling is an average, and can be far smaller.", "The remaining notes are on the crystal's structure and ground state.", "The gap in r²SCAN is typically 20 to 30% too narrow, by our tests."], "caution": "Some of these results are doubtful; see the notes after them.", "values": {"sites": {"Na": {"Vzz_1e21_V_per_m2": -0.55, "asymmetry": 0.93, "Vzz_axis": "at 22° to its shortest bond (to O)", "isotope": "23Na", "quadrupole_coupling_size_MHz": 1.38, "highest_NQR_line_MHz": 0.783}, "H1": {"Vzz_1e21_V_per_m2": 4.26, "asymmetry": 0.13, "isotope": "2H", "quadrupole_coupling_size_MHz": 0.294, "highest_NQR_line_MHz": 0.23}, "H2": {"Vzz_1e21_V_per_m2": 3.74, "asymmetry": 0.13, "isotope": "2H", "quadrupole_coupling_size_MHz": 0.259, "highest_NQR_line_MHz": 0.203}, "H3": {"Vzz_1e21_V_per_m2": 2.46, "asymmetry": 0.19, "isotope": "2H", "quadrupole_coupling_size_MHz": 0.17, "highest_NQR_line_MHz": 0.136}, "Se1": {"Vzz_1e21_V_per_m2": -2.54, "asymmetry": 0.85}, "Se2": {"Vzz_1e21_V_per_m2": -42.2, "asymmetry": 0.18}, "O1": {"Vzz_1e21_V_per_m2": 17.5, "asymmetry": 0.02, "isotope": "17O", "quadrupole_coupling_size_MHz": 10.8, "highest_NQR_line_MHz": 3.25}, "O2": {"Vzz_1e21_V_per_m2": 17.1, "asymmetry": 0.0, "isotope": "17O", "quadrupole_coupling_size_MHz": 10.6, "highest_NQR_line_MHz": 3.18}, "O3": {"Vzz_1e21_V_per_m2": -15.3, "asymmetry": 0.74, "isotope": "17O", "quadrupole_coupling_size_MHz": 9.5, "highest_NQR_line_MHz": 2.62}, "O4": {"Vzz_1e21_V_per_m2": 14.9, "asymmetry": 0.02, "isotope": "17O", "quadrupole_coupling_size_MHz": 9.25, "highest_NQR_line_MHz": 2.78}, "O5": {"Vzz_1e21_V_per_m2": 16.9, "asymmetry": 0.13, "isotope": "17O", "quadrupole_coupling_size_MHz": 10.4, "highest_NQR_line_MHz": 3.12}, "O6": {"Vzz_1e21_V_per_m2": 13.2, "asymmetry": 0.95, "isotope": "17O", "quadrupole_coupling_size_MHz": 8.17, "highest_NQR_line_MHz": 2.18}}}, "structure": {"cell": {"a": 6.867, "b": 11.119, "c": 9.559}, "sites": [["Na", "8b", 0.2377, 0.1709, 0], ["H", "4a", 0, 0.1733, 0.244], ["H", "4a", 0, 0.3087, 0.2227], ["H", "8b", 0.231, 0.4173, 0.9798], ["Se", "4a", 0, 0.093, 0.6762], ["Se", "4a", 0, 0.4401, 0.8051], ["O", "4a", 0, 0.0988, 0.8466], ["O", "4a", 0, 0.2282, 0.6067], ["O", "4a", 0, 0.2332, 0.1709], ["O", "4a", 0, 0.4243, 0.3763], ["O", "8b", 0.1966, 0.0198, 0.6215], ["O", "8b", 0.1943, 0.3692, 0.8941]], "relaxed_in": "r²SCAN", "starting_structure": "a calculated one from the Materials Project"}, "ground_state": {"method": "r²SCAN", "program": "dft", "energy_above_hull_meV_per_atom": 0, "magnetic_order": "none"}, "notes_on_the_results": {"notes": ["Where the asymmetry is near 1, Vzz's sign and axis say little."]}, "run_times": {"this_property": ["r²SCAN single point with electric field gradients (32 atoms, 120 k-points): 14 s on 16 vCPUs (AMD EPYC)."]}}